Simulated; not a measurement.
{"formula": "NaInSe2", "space_group": "R-3m", "property": "relaxed structure and ground state", "method": {"name": "vdW-DF3-opt2", "program": "VASP 6.6.1", "in_general": "The crystal is relaxed with density functional theory in VASP, a plane-wave PAW code, using vdW-DF3-opt2, a nonlocal van der Waals functional, with spin. DFT starts from a learned potential's guess (PET-MAD or PET-OMat) where that lies near the starting structure, and from the starting structure too where the guess goes far. A few collinear magnetic orders are tried wherever a moment survives, and the relaxation keeps the starting symmetry unless such an order lowers it. All this is at 0 K, for perfectly ordered crystals, without zero-point energy, spin–orbit coupling or a Hubbard U. VASP gives the energies, forces and stresses, and our own optimiser moves the atoms and the cell, with the stress corrected for the finite cutoff."}, "structure": {"cell": {"a": 3.999, "c": 20.861}, "sites": [["Na", "3a", 0, 0, 0], ["In", "3b", 0, 0, 0.5], ["Se", "6c", 0, 0, 0.2414]], "relaxed_in": "vdW-DF3-opt2", "starting_structure": "a measured one from the Crystallography Open Database", "before_relaxation": {"space_group": "R-3m", "cell": {"a": 3.972, "c": 20.89}, "sites": [["Na", "3a", 0, 0, 0], ["In", "3b", 0, 0, 0.5], ["Se", "6c", 0, 0, 0.24]]}}, "values": {"volume_Å3_per_atom": 24.07, "density_g_per_cm3": 5.1, "formation_energy_eV_per_atom": -0.812, "band_gap_eV": 0.93, "least_direct_gap_eV": 1.12, "magnetic_order": "none"}, "measured": ["Measured at an unlisted temperature: a = 3.972 Å and c = 20.890 Å (Hoppe et al., Zeitschrift für anorganische und allgemeine Chemie 309, 49, 1961; COD 1537426). The relaxed volume is 1.2% larger. In the measured cell, the relaxed fractional coordinates put every atom within 0.03 Å of its measured place."], "notes_on_the_results": {"notes": ["Relaxed NaInSe₂: space group R-3m, 4 atoms in the primitive cell, 24.07 Å³ per atom, 5.10 g/cm³", "Neighbours: Na has 6 Se at 3.00 Å [NaSe₆ octahedron, angles 84 to 96°]. In has 6 Se at 2.79 Å [InSe₆ octahedron]. Se has 3 In at 2.79 Å and 3 Na at 3.00 Å. The shortest Na–Na distance is 4.00 Å and In–In 4.00 Å.", "Formation energy: −0.812 eV per atom, from bcc Na (space group Im-3m), tetragonal In (space group I4/mmm) and trigonal Se (space group P3_121).", "Magnetism: no moments survive from a start with parallel spins.", "Band gap (vdW-DF3-opt2): 0.93 eV, indirect, from a point near k = (0, 0.13, 1.11) to the zone-boundary point k = (0, 0.5, 1). The least direct gap is 1.12 eV, at Γ. Here k is in the reciprocal axes of the conventional cell."]}, "run_times": {"this_calculation": ["VASP, vdW-DF3-opt2 single point, 2 runs (4 atoms): 14 s (49 k-points, spin-polarised, light settings) and 19 s (242 k-points) on 16 vCPUs (AMD EPYC).", "The learned potential PET-OMat, finite-difference Hessian to precondition DFT's relaxation (4 atoms): 8 s on 4 vCPUs (AMD EPYC).", "VASP, vdW-DF3-opt2 relaxation (4 atoms, 49 k-points, 3 steps): 28 s on 16 vCPUs (Intel Xeon).", "VASP, vdW-DF3-opt2 single point with band energies (4 atoms, 242 k-points, bands at 195 k-points): 50 s on 16 vCPUs (AMD EPYC).", "Together these used 30 vCPU-minutes."]}}